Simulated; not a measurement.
{"title": "Selective deposition: a molecule's loss from a full layer of BuPO₃H₂ [butylphosphonic acid] on Cu₂O(100) with 5.6 bridging OH per nm² (a model of copper's native oxide), by H₂O [water]", "notation": "A star marks what is bound to the surface. Where an atom or a bond is called the face's, it may be the layer's.", "scope": "Only a few sorts of loss were searched, and “the by-product” is whatever leaves the layer. No other isomer of what leaves was searched.", "series": [{"series": "Selective deposition: a molecule's loss from a layer of BuPO₃H₂ [butylphosphonic acid] on each surface, by H₂O [water]", "what_changes": "the surface"}, {"series": "Selective deposition: a molecule's loss from a layer of each inhibitor on Cu₂O(100) with 5.6 bridging OH per nm² (a model of copper's native oxide), by H₂O [water]", "what_changes": "the inhibitor"}, {"series": "Selective deposition: a molecule's loss from a layer of BuPO₃H₂ [butylphosphonic acid] on Cu₂O(100) with 5.6 bridging OH per nm² (a model of copper's native oxide), by each co-reactant", "what_changes": "the co-reactant"}], "method": {"slab": "The slab was cut from the bulk crystal, with 4 planes of Cu, and an H on each outer O of both sides, so that every Cu is Cu(I) with two bonds. The whole slab was relaxed, and its lower half then held. Three anneals of 1.5 ps from 550 K in r²SCAN+rVV10 found no lower form. It carries a layer of PC₄H₁₀O₃ from BuPO₃H₂, held by O–Cu bonds, in place of some of the face's OH (BuPO₃H₂ + OH* → PC₄H₁₀O₃* + H₂O), with 8 in the cell, or 5.6 per nm². Learned potentials proposed that packing, and it's full by our own criterion. For each sort of loss up to three molecules were tried, from the half that the potential finds better held (or the nearest pairs, for a disulfide), and the easiest is given. A weaker one may go sooner, and the last ones later. For this record DFT relaxed all but the 56 held atoms of the slab's 248 (Cu₆₄P₈C₃₂H₈₈O₅₆), in a periodic cell of 11.96 by 11.96 Å at 90° (1.43 nm²) that is 32.5 Å high.", "dft": "Plane-wave PAW DFT, with a cutoff of 540 eV (around which the plane waves fade out), the Γ point alone, Gaussian smearing of 0.01 eV and a dipole correction. Each gas is one molecule in a box, at the same cutoff. Structures were converged on r²SCAN+rVV10's own forces, to 0.03 eV/Å unless a doubt says otherwise, by our optimiser, in which a learned potential only chooses the next point. Each energy is then a single point with a search for lower electronic states, magnetic ones included. The values in HSE06-D3(BJ), optB88-vdW and rev-vdW-DF2 are such single points on r²SCAN+rVV10's structures, and not those methods' own minima or saddles. ωB97M-V was run only where r²SCAN+rVV10 gives the slab a gap of over 1.2 eV in all the states concerned.", "search_for_poses": "The bound state is the lowest unreacted one that the searches for reactions met, so only places near the reacting sites were tried.", "search_for_reactions": "The sorts of reaction were chosen by rule, from the molecule's groups and the face's sites. Each was searched with the potential PET-MAD (PET-MAD-S 1.6, learned from r²SCAN without spin), with D3(BJ) added, from many docked starts at a few sites of each kind, by climbing from half-made bonds and by driving them. DFT followed the likeliest paths of the likeliest sorts, going by their tops and by how firmly their products are held. A product is its own path's, and a lower one may lie at another site. A saddle has a negative curvature in DFT, and was followed down on both sides. No barrier was searched for between the gas, the bound state and a path's own start. A lower path, or another reaction altogether, may exist.", "warnings": "The optimiser's points go through the program's interface for dynamics, which can warn of a trajectory's energy whenever the search jumps to an unrelated structure. A real change of electronic state at a given structure shows against its single point, and is then listed as a doubt.", "states": "All of these are r²SCAN+rVV10's, unless a key names another method. An atom's number is its place in the cell, and a bonded neighbour is any atom within about 1.3 times the sum of the covalent radii, which at a saddle can be a mere contact. Energies count from the surface before the step, with any arriving gas far away. An imaginary wavenumber is from DFT's curvature along a direction that the optimiser's model gave, so its size is a lower limit. A slab's gap and edges are those of the whole thin slab at its k-points, surface states and underside included, so they aren't the material's own. Where a molecule has no bound empty level, its LUMO is a state of its box. The dipole is the whole cell's, and is positive where its positive end is on top. Lists of vibrations hold the other atoms still, and so can give a smaller imaginary one. Positions are those of the molecule and the atoms that hold it, with the vacuum along +z."}, "known_errors": ["This method's transition states missed our check against measurements: r²SCAN+rVV10 put 18 of 19, mostly of small molecules on silicon and metals, lower against the gas than experiments do, and was off by 0.38 eV on average (76% of their mean size, or 3.7 decades in a rate at 250 °C), and rev-vdW-DF2 by 0.30 eV (59%). A second check judged r²SCAN+rVV10's mean errors by pass marks that we fixed beforehand. Its measurements are mostly of small molecules, and its desorptions mostly of weakly bound ones, near 200 K. The 55 free-energy barriers to desorption from metals were 22% off, mostly too high, which passes, but is no better than guessing one value for all (rev-vdW-DF2 was 30% off, mostly too low, and misses). Without Au and Ag r²SCAN+rVV10's error is 32%, which would miss. The 31 on bare oxides and graphite were 18% off, which passes (rev-vdW-DF2 was 29% off, and misses). The 20 prefactors of desorption were 1.5 decades off, mostly too high, which only just passes, but is no better than guessing one value for all. The 16 free-energy barriers to a first reaction on metals were 26% off, mostly too low, which misses (rev-vdW-DF2 was 26% off, mostly too low, and misses). The 14 free-energy barriers to a layer's decomposition on metals were 51% off, mostly too high, which misses, and is no better than guessing one value for all (rev-vdW-DF2 was 50% off, and misses). The worst was four times too high, in a perfect layer that left its fragments no free site, and 3 more layers gave no value. The 10 chances that a precursor reacts at a collision were 4.2 decades off, too high in 8, which misses, and is no better than guessing one value for all (rev-vdW-DF2 was 4.0 decades off, too high in 8, and misses). About half of those references are our estimates from the dose that saturates a face, whereas the calculation is for its best site. The 12 chances that H₂ or CH₄ reacts at a collision with a metal were 1.6 decades off, too high in 12, which passes (rev-vdW-DF2 was 1.0 decades off, too high in 10, and passes). The 43 full layers' densities were 27% off, which misses. On metals the outcome was right for 42 of 43 molecules that react on heating, and 18 of 27 that leave whole, which misses. Another 5 of its slowest cases hadn't ended. No rate was checked for a precursor of Mo, Ru or Hf, on a native oxide, or for any precursor on a layer.", "Outside the rates, energies are electronic ones, extrapolated to no smearing, with no zero-point, thermal or entropy terms and no spin–orbit coupling. They hold for this slab and coverage, and the slab's size wasn't varied for this case.", "The layer is one small, perfect patch, and its neighbours' rearranging adds noise to every energy. A molecule beside a gap, a step or an earlier loss may go much sooner. One that has made further bonds to the face or to its neighbours, which this layer leaves out, may go much later.", "These are calculated steps on ideal slabs, and no forecast of whether or where a film grows, even where the methods agree. A rule that we built on such steps called 22 of 50 published cases of selective deposition rightly (44%), where always saying “no selectivity” gets 25."], "doubts": ["A real native oxide is disordered, can have Cu(II) at its top, and has the metal beneath it. This slab has none of those, and no Cu that lacks a bond."], "binding": {"value": {"quantity": "adsorption energy, which is negative where it binds. With its sign turned it's the barrier to desorption, if none lies in the way of adsorption", "eV": {"r²SCAN+rVV10": -0.16, "HSE06-D3(BJ)": -0.13, "optB88-vdW": -0.16, "rev-vdW-DF2": -0.12}, "agreement": "The slab's 4 methods with dispersion agree on the sign, and span 0.04 eV, or 25% of r²SCAN+rVV10's value."}, "held_by": "no bond or hydrogen bond, going by distances", "shortest_distances_Å": {"its H to the face's C": 2.51}, "states": {"the surface alone": {"bonded_neighbours_Å": {"C159": "H169 1.09, H168 1.09, H167 1.09, C160 1.52", "H167": "C159 1.09"}, "bader_charges_e": {"C159": 0.04, "H167": -0.02}, "gap_eV": {"r²SCAN+rVV10": 0.99, "HSE06-D3(BJ)": 2.16}, "band_edges_from_the_vacuum_eV": {"r²SCAN+rVV10": {"highest_filled": -3.74, "lowest_empty": -2.75}, "HSE06-D3(BJ)": {"highest_filled": -4.58, "lowest_empty": -2.43}}, "dipole_e_Å": 0.35}, "the free molecule": {"bonded_neighbours_Å": {"O249": "H250 0.96, H251 0.96", "H250": "O249 0.96"}, "bader_charges_e": {"O249": -1.13, "H250": 0.57}, "homo_lumo_gap_eV": {"r²SCAN+rVV10": 7.22, "HSE06-D3(BJ)": 7.97}}, "the bound molecule": {"bonded_neighbours_Å": {"C159": "H168 1.09, H169 1.09, H167 1.10, C160 1.52", "H167": "C159 1.10", "O249": "H251 0.96, H250 0.96", "H250": "O249 0.96"}, "bader_charges_e": {"C159": 0.03, "H167": -0.02, "O249": -1.15, "H250": 0.57, "sum over the atoms from the gas": -0.01}, "gap_eV": {"r²SCAN+rVV10": 0.99, "HSE06-D3(BJ)": 2.16}, "dipole_e_Å": 0.32}}, "vibrations": {"method": "r²SCAN+rVV10, harmonic, with imaginary wavenumbers written as negative", "moving_atoms": "H2O", "zero_point_energy_less_the_reactants_eV": 0.04, "wavenumbers_per_cm": [3885, 3782, 1638, 199, 151, 139, 77, 74, 54]}, "positions_Å": "C159 17.10 1.12 21.29; C160 16.30 1.46 20.04; H167 16.81 0.14 21.70; H168 18.17 1.05 21.07; H169 16.98 1.88 22.07; O249 14.26 1.01 23.25; H250 15.11 0.92 22.80; H251 14.30 1.89 23.63"}, "reactions": [{"sort": "the group's replacement by the co-reactant", "equation": "C₄H₁₀O₃P* + H₂O → BuPO₃H₂ + OH*", "reacting_bonds": {"where_the_path's_search_began": "at a Cu atom bonded to three O, for the third molecule that was tried", "bonds_to_form": ["H250–O146", "O249–Cu87"], "bonds_to_break": ["O249–H250"], "bonds_free_to_break_or_stay": ["O146–Cu87", "O146–Cu95", "O147–Cu86"]}, "outcome": "One saddle was found on the path.", "doubts": ["Some of these results are doubtful; see the notes after them."], "values": [{"quantity": "barrier, from the bound molecule to the highest saddle", "eV": {"r²SCAN+rVV10": 1.26, "HSE06-D3(BJ)": 1.39, "optB88-vdW": 1.37, "rev-vdW-DF2": 1.36}, "agreement": "The slab's 4 methods with dispersion span 0.13 eV, or 10% of r²SCAN+rVV10's value."}, {"quantity": "energy of the highest saddle, from the reactants apart", "eV": {"r²SCAN+rVV10": 1.1, "HSE06-D3(BJ)": 1.26, "optB88-vdW": 1.21, "rev-vdW-DF2": 1.24}, "agreement": "The slab's 4 methods with dispersion agree on the sign, and span 0.16 eV, or 15% of r²SCAN+rVV10's value."}, {"quantity": "reaction energy with all the products on the surface, from the reactants apart", "eV": {"r²SCAN+rVV10": 0.82, "HSE06-D3(BJ)": 0.99, "optB88-vdW": 0.88, "rev-vdW-DF2": 0.9}, "agreement": "The slab's 4 methods with dispersion agree on the sign, and span 0.17 eV, or 21% of r²SCAN+rVV10's value."}, {"quantity": "reaction energy with the by-product in the gas, from the reactants apart", "eV": {"r²SCAN+rVV10": 1.31, "HSE06-D3(BJ)": 1.28, "optB88-vdW": 1.27, "rev-vdW-DF2": 0.95}, "agreement": "The slab's 4 methods with dispersion agree on the sign, and span 0.36 eV, or 27% of r²SCAN+rVV10's value."}, {"quantity": "desorption energy of the by-product, which includes the surface's relaxation afterwards, with no barrier searched for", "eV": {"r²SCAN+rVV10": 0.49, "HSE06-D3(BJ)": 0.29, "optB88-vdW": 0.39, "rev-vdW-DF2": 0.05}, "agreement": "The slab's 4 methods with dispersion agree on the sign, and span 0.44 eV, or 90% of r²SCAN+rVV10's value."}], "states": [{"state": "the path's start", "is": "a minimum", "energy_eV": 0.77, "lengths_Å": {"H250–O146": 1.47, "O249–Cu87": 2.81, "O249–H250": 1.0, "O146–Cu87": 1.89, "O146–Cu95": 3.11, "O147–Cu86": 2.45}, "other_bonds_since_the_reactants": "Cu95–O249 formed, and Cu87–Cu95 parted"}, {"state": "the saddle", "is": "a saddle", "energy_eV": 1.1, "lengths_Å": {"H250–O146": 1.41, "O249–Cu87": 2.17, "O249–H250": 1.03, "O146–Cu87": 2.16, "O146–Cu95": 3.18, "O147–Cu86": 2.43}, "angles_deg": {"O249–H250–O146": 142, "Cu87–O146–H250": 71, "Cu95–O146–H250": 46, "H250–O249–Cu87": 76, "O146–Cu87–O249": 64}, "imaginary_wavenumber_per_cm": 98, "bonded_neighbours_Å": {"Cu86": "O75 1.87, O218 1.93, Cu94 2.74, Cu62 2.82", "Cu87": "O80 1.88, O146 2.16, O249 2.17, Cu63 2.67, Cu71 2.83", "Cu95": "O78 1.85, O249 1.89, Cu58 2.57, Cu82 2.67, Cu71 2.68", "O146": "P145 1.51, Cu87 2.16", "O147": "P145 1.53", "O249": "H251 0.99, H250 1.03, Cu95 1.89, Cu87 2.17", "H250": "O249 1.03"}, "bader_charges_e": {"Cu86": 0.66, "Cu87": 0.67, "Cu95": 0.63, "O146": -1.53, "O147": -1.52, "O249": -1.28, "H250": 0.66}, "gap_eV": {"r²SCAN+rVV10": 0.95, "HSE06-D3(BJ)": 2.1}, "dipole_e_Å": 0.33}, {"state": "the path's end", "is": "a minimum", "energy_eV": 0.82, "lengths_Å": {"H250–O146": 1.04, "O249–Cu87": 1.9, "O249–H250": 1.36, "O146–Cu87": 2.8, "O146–Cu95": 3.44, "O147–Cu86": 2.49}, "bonded_neighbours_Å": {"Cu86": "O75 1.88, O218 1.93, Cu94 2.73", "Cu87": "O80 1.85, O249 1.90, Cu60 2.55, Cu71 2.66, Cu92 2.66", "Cu95": "O78 1.84, O249 1.87, Cu58 2.60, Cu82 2.72, Cu71 2.75", "O146": "H250 1.04, P145 1.54", "O147": "P145 1.52", "O249": "H251 0.97, Cu95 1.87, Cu87 1.90", "H250": "O146 1.04"}, "bader_charges_e": {"Cu86": 0.65, "Cu87": 0.62, "Cu95": 0.63, "O146": -1.51, "O147": -1.52, "O249": -1.22, "H250": 0.67}, "gap_eV": {"r²SCAN+rVV10": 0.97, "HSE06-D3(BJ)": 2.13}, "dipole_e_Å": 0.38, "other_bonds_since_the_reactants": "Cu95–O249 formed"}, {"state": "the surface after the step", "is": "a minimum", "lengths_Å": {"O249–Cu87": 1.91}, "bonded_neighbours_Å": {"Cu86": "O75 1.84, O218 1.90, Cu95 2.70, Cu94 2.74, Cu70 2.76", "Cu87": "O80 1.88, O249 1.91, Cu96 2.60, Cu63 2.75, Cu95 2.82", "Cu95": "O78 1.87, O249 1.88, Cu86 2.70, Cu63 2.82, Cu87 2.82", "O249": "H251 0.97, Cu95 1.88, Cu87 1.91"}, "bader_charges_e": {"Cu86": 0.59, "Cu87": 0.64, "Cu95": 0.65, "O249": -1.19}, "gap_eV": {"r²SCAN+rVV10": 1.02, "HSE06-D3(BJ)": 2.2}, "band_edges_from_the_vacuum_eV": {"r²SCAN+rVV10": {"highest_filled": -3.69, "lowest_empty": -2.67}, "HSE06-D3(BJ)": {"highest_filled": -4.53, "lowest_empty": -2.33}}, "dipole_e_Å": 0.39, "other_bonds_since_the_reactants": "Cu95–O249 formed"}, {"state": "the leaving gas", "is": "a molecule of PC₄H₁₁O₃", "lengths_Å": {"H250–O146": 0.96}, "bonded_neighbours_Å": {"O146": "H250 0.96, P145 1.60", "O147": "P145 1.47", "H250": "O146 0.96"}, "bader_charges_e": {"O146": -1.4, "O147": -1.54, "H250": 0.61}, "homo_lumo_gap_eV": {"r²SCAN+rVV10": 6.8, "HSE06-D3(BJ)": 7.35}}], "vibrations_at_its_top": {"method": "r²SCAN+rVV10, harmonic, with imaginary wavenumbers written as negative", "moving_atoms": "C4H13CuO6P", "zero_point_energy_less_the_reactants_eV": 0.05, "wavenumbers_per_cm": [3194, 3097, 3085, 3077, 3069, 3029, 3022, 3009, 3005, 2983, 2612, 2540, 1638, 1495, 1488, 1480, 1466, 1441, 1416, 1395, 1380, 1336, 1331, 1305, 1252, 1243, 1229, 1211, 1207, 1136, 1115, 1073, 1069, 1048, 1033, 1013, 969, 940, 923, 901, 899, 874, 868, 780, 771, 736, 724, 585, 555, 482, 445, 425, 410, 396, 381, 348, 320, 305, 299, 275, 270, 264, 234, 202, 187, 162, 158, 137, 128, 99, 84, 71, 61, 42, -101]}, "positions_Å": {"the saddle": "Cu58 -4.54 8.82 11.81; Cu62 1.49 8.98 11.96; Cu63 -1.57 11.93 11.96; Cu71 -4.59 12.00 11.76; O75 -0.08 11.92 13.03; O78 -2.96 8.77 12.77; O80 -2.95 15.11 12.83; Cu82 -6.13 10.21 13.63; Cu86 0.17 10.36 14.04; Cu87 -3.02 13.41 13.65; Cu94 0.05 7.63 13.86; Cu95 -3.47 10.36 13.56; C141 -0.43 13.02 21.70; C142 -1.16 13.41 20.42; C143 -0.85 12.48 19.25; C144 -1.51 12.95 17.97; P145 -1.30 11.91 16.52; O146 -2.05 12.55 15.38; O147 0.15 11.67 16.09; O148 -1.94 10.57 16.99; H149 -0.71 12.01 22.02; H150 0.65 13.02 21.54; H151 -0.65 13.70 22.52; H152 -0.88 14.43 20.13; H153 -2.24 13.43 20.59; H154 0.23 12.42 19.11; H155 -1.19 11.47 19.50; H156 -2.60 12.98 18.09; H157 -1.20 13.96 17.70; H158 -2.43 9.94 16.34; O218 0.18 8.91 15.32; O249 -4.10 11.79 14.62; H250 -3.37 12.06 15.30; H251 -5.02 11.78 14.99", "the surface after the step": "Cu63 -1.45 11.94 11.91; Cu70 -1.52 8.99 11.89; O75 0.07 11.92 12.97; O78 -3.00 9.06 12.97; O80 -3.04 14.97 12.87; Cu86 -0.05 10.29 13.83; Cu87 -2.74 13.40 13.85; Cu94 -0.18 7.55 13.74; Cu95 -2.73 10.58 14.02; Cu96 -0.17 13.69 13.57; O218 -0.17 8.88 15.10; O249 -2.32 12.05 15.13; H251 -3.02 12.14 15.80"}, "notes_on_the_results": {"doubts": ["The path's start lies 0.93 eV above the adsorbed complex. No path up to it was converged, so a higher saddle may lie there."]}}], "rates": {"about": "Rates are by transition-state theory, from each named method's energies on r²SCAN+rVV10's structures, with a value for each temperature. The spread is the range of the methods' logarithms. rev-vdW-DF2 and optB88-vdW are close kin, so their agreement shows little. Gases are ideal, with their translation, rigid rotation, symmetry number and spin. Calculated vibrations are r²SCAN+rVV10's harmonic ones, of the whole molecule and of the surface's light atoms that it engages. A small imaginary one counts as real, and any under 50 cm⁻¹ is raised to that. Every site is taken to cover 0.2 nm², to match the calculated one, to ignore its neighbours and to trap each molecule that strikes it while it's empty. Desorption follows from that by detailed balance. “At once” marks a constant over kT/h, about 10¹³ s⁻¹, where this theory fails and no spread is given. A reaction's rate is how fast an unreacted site is converted for good, if that were its only reaction. A layer's group that leaves as a molecule counts as lost only once it's in the gas. The rate includes the wait for a molecule, so it can't exceed the collisions, and methods that all reach that limit may still differ on the barrier. Tunnelling, other conformers and a weakly bound molecule's free gliding are left out, so the spread isn't the whole error. These are single steps on an ideal face, and not rates of growth.", "celsius": [150, 250, 350, 450], "gas_pressure_Pa": 10, "log10_collisions_with_a_site_per_second": [4.8, 4.7, 4.7, 4.7], "the_whole_molecule": {"vibrations": "calculated", "entropy_of_adsorption_J_per_mol_K_at_250_C_and_1_bar": -95, "desorption": {"log10_prefactor_per_second_at_250_C": 13.5, "arrhenius_activation_energy_eV_at_250_C": {"r²SCAN+rVV10": 0.05, "optB88-vdW": 0.05}, "log10_rate_constant_per_second": {"r²SCAN+rVV10": [12.9, 13.0, 13.1, 13.1], "rev-vdW-DF2": ["at once", "at once", "at once", "at once"], "optB88-vdW": [12.9, 13.0, 13.1, 13.1], "HSE06-D3(BJ)": ["at once", "at once", "at once", "at once"]}}, "log10_share_of_sites_taken_if_it_did_not_react": {"r²SCAN+rVV10": [-8.1, -8.3, -8.4, -8.4], "rev-vdW-DF2": [-8.6, -8.7, -8.7, -8.7], "optB88-vdW": [-8.1, -8.3, -8.4, -8.4], "HSE06-D3(BJ)": [-8.5, -8.6, -8.6, -8.6], "spread": [0.5, 0.4, 0.3, 0.3]}}, "reactions": [{"equation": "C₄H₁₀O₃P* + H₂O → BuPO₃H₂ + OH*", "vibrations": "calculated", "over_its_transition_state_from_the_bound_molecule": {"log10_prefactor_per_second_at_250_C": 9.8, "arrhenius_activation_energy_eV_at_250_C": {"r²SCAN+rVV10": 1.19, "rev-vdW-DF2": 1.29, "optB88-vdW": 1.3, "HSE06-D3(BJ)": 1.32}, "log10_rate_constant_per_second": {"r²SCAN+rVV10": [-4.4, -1.7, 0.2, 1.5], "rev-vdW-DF2": [-5.6, -2.7, -0.7, 0.8], "optB88-vdW": [-5.7, -2.7, -0.7, 0.7], "HSE06-D3(BJ)": [-5.9, -2.9, -0.9, 0.6], "spread": [1.5, 1.2, 1.1, 0.9]}}, "log10_reverse_rate_constant_per_second": {"r²SCAN+rVV10": [9.2, 9.9, 10.3, 10.6], "rev-vdW-DF2": [8.5, 9.3, 9.8, 10.2], "optB88-vdW": [8.6, 9.4, 9.9, 10.3], "HSE06-D3(BJ)": [9.4, 10.0, 10.4, 10.7], "spread": [0.9, 0.7, 0.6, 0.5]}, "desorption_of_its_by_product": "at once", "log10_chance_that_a_colliding_molecule_reacts_before_it_leaves": {"r²SCAN+rVV10": [-17.3, -14.7, -12.9, -11.6], "rev-vdW-DF2": [-18.9, -16.0, -14.1, -12.6], "optB88-vdW": [-18.6, -15.8, -13.8, -12.4], "HSE06-D3(BJ)": [-19.2, -16.2, -14.2, -12.7], "spread": [1.9, 1.5, 1.3, 1.1]}, "log10_rate_per_site_per_second": {"r²SCAN+rVV10": [-12.5, -10.0, -8.2, -7.0], "rev-vdW-DF2": [-14.2, -11.3, -9.4, -7.9], "optB88-vdW": [-13.8, -11.0, -9.1, -7.7], "HSE06-D3(BJ)": [-14.4, -11.5, -9.5, -8.1], "spread": [1.9, 1.5, 1.3, 1.1]}}]}, "run_times": ["r²SCAN+rVV10 relaxation, with the learned potential PET-MAD choosing the steps, 6 runs (232 to 251 atoms): 98 to 431 s each on 16 vCPUs (AMD EPYC, Intel Xeon).", "r²SCAN+rVV10 single point, with a search for lower electronic states, 9 runs (232 to 251 atoms): 214 to 283 s each on 16 vCPUs (AMD EPYC).", "r²SCAN+rVV10 relaxation of a molecule in the DFT code, with the learned potential PET-MAD choosing the steps, 2 runs (3 to 19 atoms): 14 to 186 s each on 8 vCPUs (AMD EPYC, Intel Xeon).", "r²SCAN+rVV10 single point of a molecule in the DFT code, with a search for lower electronic states, 2 runs (3 to 19 atoms): 15 to 116 s each on 8 vCPUs (AMD EPYC, Intel Xeon).", "search for the step's paths with the learned potential PET-MAD and D3(BJ) (251 atoms): 15,168 s on 32 vCPUs (AMD EPYC).", "r²SCAN+rVV10 search for saddles and their ends in the DFT code, with the learned potential PET-MAD choosing the steps (251 atoms): 2,806 s on 16 vCPUs (Intel Xeon).", "anneals by molecular dynamics, and relaxations with a learned potential, and not DFT (232 atoms): 53 s on one shared H100.", "rev-vdW-DF2 single point of a molecule in the DFT code, with a search for lower electronic states, 2 runs (3 to 19 atoms): 9 to 108 s each on 8 vCPUs (AMD EPYC, Intel Xeon).", "optB88-vdW single point of a molecule in the DFT code, with a search for lower electronic states, 2 runs (3 to 19 atoms): 16 to 101 s each on 8 vCPUs (AMD EPYC, Intel Xeon).", "HSE06-D3(BJ) single point of a molecule in the DFT code, with a search for lower electronic states (3 atoms): 10 s on 8 vCPUs (AMD EPYC).", "HSE06-D3(BJ) single point of a molecule in the DFT code, with a search for lower electronic states (19 atoms): 40 s on 16 vCPUs (Intel Xeon).", "rev-vdW-DF2 single point, with a search for lower electronic states (248 atoms): 184 s on 16 vCPUs (AMD EPYC).", "optB88-vdW single point, with a search for lower electronic states (248 atoms): 176 s on 16 vCPUs (AMD EPYC).", "HSE06-D3(BJ) single point, with a search for lower electronic states (248 atoms): 1,365 s on 16 vCPUs (AMD EPYC).", "rev-vdW-DF2 single points on 4 structures in the DFT code, with a search for lower electronic states (251 atoms): 552 s on 16 vCPUs (AMD EPYC).", "optB88-vdW single points on 4 structures in the DFT code, with a search for lower electronic states (251 atoms): 744 s on 16 vCPUs (Intel Xeon).", "HSE06-D3(BJ) single points on 4 structures in the DFT code, with a search for lower electronic states (251 atoms): 7,894 s on 16 vCPUs (AMD EPYC).", "r²SCAN+rVV10 force constants by finite differences in the DFT code, 12 runs (232 to 251 atoms): 745 to 2,739 s each on 16 vCPUs (AMD EPYC, Intel Xeon).", "r²SCAN+rVV10 force constants by finite differences in the DFT code, 2 runs (3 to 19 atoms): 57 to 1,892 s each on 8 vCPUs (AMD EPYC, Intel Xeon)."]}